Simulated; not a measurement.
{"series": "RhCl3* → RhCl2* + Cl* on Rh(111)", "what_changes": "the layer that covers the face", "about": "These values are gathered from the members' own records, and the series may have further members that aren't given here. A pair of members is compared in the methods that have both. The methods disagree on it if two put it in opposite orders, each by more than any stated margin, and it's otherwise too close to tell if one is within that margin. Signs are counted likewise. A percentage is null where the mean size is within the margin. Agreement between methods doesn't show that they're right.", "quantities": [{"quantity": "the top above the free molecule, in eV", "methods_and_checks": ["Plane-wave PAW DFT. rev-vdW-DF2 made the structures and vibrations, from starts that learned potentials proposed, and r²SCAN+rVV10, optB88-vdW and RPBE are single points on those structures. optB88-vdW is close kin to rev-vdW-DF2, so their agreement shows little. RPBE has no dispersion, so it binds large fragments too weakly, to the slab and to each other. A star marks what is adsorbed. Energies are electronic, with no zero-point energy unless they say so. PET-MAD ran with D3 dispersion. A covered cell keeps its whole layer, and no barrier to getting through that is counted. Against 15 barriers of small molecules on Ru, Rh, Ir and NiAl, derived from measurements (three are those of functionals that match molecular beams, one of them RPBE), the mean absolute error was 0.41 eV (46% of the mean size) in rev-vdW-DF2, 0.50 (55%) in r²SCAN+rVV10, 0.35 (39%) in optB88-vdW and 0.16 (18%) in RPBE. On average rev-vdW-DF2 put the 7 from the gas 0.56 eV (77%) too low, the 5 splittings on the surface 0.29 eV (31%) too low and the 3 recombinations 0.28 eV (22%) too high. In rev-vdW-DF2, 29 differences between them of over 0.2 eV (0.87 on average) were 58% off, and 86% had the right sign. So rev-vdW-DF2 missed our pass mark (0.2 eV and 25%, with differences under 50% off and 85% right in sign). RPBE met it. Trends between faces are barely tested. No measured case had a halogen, a precursor or a large ligand, or was on Mo or a silicide. That check is of clean faces. Among spectators only two values were checked, water's binding among O on Ru and CO's barrier to burning among O on Rh (with 0.44 of a layer, against the measured 0.5), and the mean absolute error was 0.18 eV (20% of the mean size) in rev-vdW-DF2, 0.33 (37%) in r²SCAN+rVV10, 0.18 (21%) in optB88-vdW and 0.27 (30%) in RPBE. These are too few for a pass."], "members": [{"member": "none", "note": "The saddle's mode hardly changes the reacting Rh–Cl distance, so it's mainly another motion, such as a turn, a slide or an approach to the slab.", "rev-vdW-DF2": -4.56, "r²SCAN+rVV10": -5.04, "optB88-vdW": -4.51, "RPBE": -2.68}, {"member": "C2H5*, 5 in the cell, or 5.0 a nm²", "note": "On the lowest proposed path DFT found no saddle, and its products relaxed straight back to the reactants. The path may rise further, so the barrier is a lower bound for it. Its own record lists doubts.", "rev-vdW-DF2": -3.58, "r²SCAN+rVV10": -3.97, "optB88-vdW": -3.47, "RPBE": -1.13}, {"member": "Cl*, 6 in the cell, or 6.0 a nm²", "note": "On the lowest proposed path DFT couldn't converge this step's saddle, so the barrier is only an estimate, which may be too high or too low. Its own record lists doubts.", "rev-vdW-DF2": -2.36, "r²SCAN+rVV10": -2.45, "optB88-vdW": -2.42, "RPBE": -0.45}, {"member": "CH3*, 7 in the cell, or 7.0 a nm²", "note": "Its own record lists doubts.", "rev-vdW-DF2": -3.0, "r²SCAN+rVV10": -3.2, "optB88-vdW": -3.14, "RPBE": -0.8}, {"member": "NH*, 8 in the cell, or 7.9 a nm²", "note": "Its own record lists doubts. ", "rev-vdW-DF2": -3.46, "r²SCAN+rVV10": -3.67, "optB88-vdW": -3.49, "RPBE": -1.56}, {"member": "CO*, 10 in the cell, or 9.9 a nm²", "note": "Its own record lists doubts.", "rev-vdW-DF2": -1.38, "r²SCAN+rVV10": -1.78, "optB88-vdW": -1.32, "RPBE": 1.32}, {"member": "O*, 10 in the cell, or 9.9 a nm²", "note": "Its own record lists doubts. ", "rev-vdW-DF2": -1.85, "r²SCAN+rVV10": -2.11, "optB88-vdW": -1.8, "RPBE": 0.11}, {"member": "Si*, 10 in the cell, or 9.9 a nm²", "note": "Its own record lists doubts.", "rev-vdW-DF2": -6.32, "r²SCAN+rVV10": -6.93, "optB88-vdW": -6.2, "RPBE": -5.12}, {"member": "H*, 12 in the cell, or 11.9 a nm²", "note": "Its own record lists doubts.", "rev-vdW-DF2": -3.52, "r²SCAN+rVV10": -3.8, "optB88-vdW": -3.48, "RPBE": -1.61}, {"member": "B*, 24 in the cell, or 23.8 a nm²", "note": "The saddle's mode hardly changes the reacting Rh–Cl distance, so it's mainly another motion, such as a turn, a slide or an approach to the slab. Its own record lists doubts. ", "rev-vdW-DF2": -5.66, "r²SCAN+rVV10": -5.72, "optB88-vdW": -5.5, "RPBE": -4.24}], "agreement": {"margin": 0.05, "all methods but RPBE": {"on_each_member's_sign": {"agree": 10, "disagree": 0}, "on_each_pair's_order": {"agree": 42, "disagree": 0, "too_close_to_tell": 3}}, "all methods": {"on_each_member's_sign": {"agree": 8, "disagree": 2}, "on_each_pair's_order": {"agree": 42, "disagree": 2, "too_close_to_tell": 1}}, "r²SCAN+rVV10 against rev-vdW-DF2": {"on_each_member's_sign": {"agree": 10, "disagree": 0}, "on_each_pair's_order": {"agree": 45, "disagree": 0}, "mean_difference": -0.298, "mean_absolute_difference_as_percent_of_the_mean_size": 8.3, "mean_absolute_difference_in_changes_between_members_as_percent_of_their_mean_size": 11.0}, "optB88-vdW against rev-vdW-DF2": {"on_each_member's_sign": {"agree": 10, "disagree": 0}, "on_each_pair's_order": {"agree": 42, "disagree": 0, "too_close_to_tell": 3}, "mean_difference": 0.036, "mean_absolute_difference_as_percent_of_the_mean_size": 2.3, "mean_absolute_difference_in_changes_between_members_as_percent_of_their_mean_size": 5.6}, "RPBE against rev-vdW-DF2": {"on_each_member's_sign": {"agree": 8, "disagree": 2}, "on_each_pair's_order": {"agree": 42, "disagree": 2, "too_close_to_tell": 1}, "mean_difference": 1.95, "mean_absolute_difference_as_percent_of_the_mean_size": 54.7, "mean_absolute_difference_in_changes_between_members_as_percent_of_their_mean_size": 26.8}}}]}